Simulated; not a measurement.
{"material": "amorphous Zr₃₈Ta₃₇Ti₂₅ oxide", "family": "optical oxide films and glasses", "design": {"base": "Ta", "second": "Zr", "second_percent": 38, "third": "Ti", "third_percent": 25, "fourth": null, "fourth_percent": 0}, "nominal_atomic_percent": {"O": 68.6, "Ta": 11.62, "Ti": 7.85, "Zr": 11.93}, "method": "One cell of this glass, which learned potentials quenched from the melt and DFT then relaxed. One cell's values scatter about the glass's. Springs kept the hot anions from pairing. So fast a quench leaves more disorder than a real glass has, and the composition may really crystallise or unmix. VASP then calculated the cells in r²SCAN+rVV10 at one k-point, without spin. A cell counts as relaxed if no force is over 0.15 eV/Å. A learned potential proposes how the ions follow a strain or a field, and directions in which it slides are pinned. That can leave one cell's modulus a fifth too high. The moduli are Voigt's averages, an upper bound. Neighbours are counted within 1.32 times the cation's usual distance to its three nearest anions, and their means are over the cations. The mean bond length averages each kind of bond's median. The formation energy is from the elements' crystals and molecules, whose runs had their own cutoff and k-meshes, with no correction. The electrons' responses are plain r²SCAN's. The spectrum is of independent electrons on a finer mesh, with the empty bands raised by HSE06's shift. Tauc's line is fitted where α is 30,000 to 200,000 per cm, and no gap is given where it ends well below the cells' lowest transitions. The index is at 633 nm, from ε∞ in a finite field, with that spectrum's dispersion.", "check_against_measurements": {"summary": "Against measurements on dense films and bulk glasses of oxides and oxynitrides, this method's mean error, and its root-mean-square error in a change, were: density 1% low and 5% (45 cases); Young's modulus 18% low and 21% (29 cases); index 1% high and 3% (34 cases); dielectric constant κ 3% low and 37% (76 cases); Tauc gap 13% low and 23% (31 cases, and 1 with no value). Over amorphous materials of all sorts, they were 1% high and 2% for 50 bond lengths, and 1% high and 13% for 53 coordination numbers. No formation energy or thermal conductivity was compared.", "properties": {"density": {"bar": "met", "least_change_taken_as_resolved": "12%"}, "Young's modulus": {"bar": "missed, with an error in a change of 21% (23% among films), against a bar of 11% and 64% for predicting no change", "least_change_taken_as_resolved": "26%"}, "refractive index": {"bar": "missed, with an error in a change of 4.1% among films, against a bar of 3.5% and 19% for predicting no change", "least_change_taken_as_resolved": "7%"}, "dielectric constant κ": {"bar": "missed, with an error in a change of 37% (45% among films), against a bar of 15% and 90% for predicting no change", "least_change_taken_as_resolved": "57%"}, "Tauc gap": {"bar": "missed, with an error in a change of 23%, against a bar of 9% and 39% for predicting no change", "least_change_taken_as_resolved": "26%"}, "mean bond length": {"bar": "missed, with an error in a change of 2.7% among films, against a bar of 2% and 22% for predicting no change", "least_change_taken_as_resolved": "4%"}, "mean coordination number": {"bar": "missed, with an error in a change of 13% (15% among films), against a bar of 10% and 69% for predicting no change", "least_change_taken_as_resolved": "17%"}}}, "known_limit": "In the comparison with measurements, five of nine films with much La or Zr had a calculated κ of 1.6 to 1.8 times the measured one, though two of LaLuO₃ had a third too little. So a rise in κ that comes from adding either may not be real.", "atoms_in_the_cell": {"O": 70, "Ta": 12, "Ti": 8, "Zr": 12}, "density_g_per_cm3": 6.387, "youngs_modulus_gpa": 116.797, "mean_coordination": 6.312, "mean_bond_length_angstrom": 2.067, "formation_energy_ev_per_atom": -3.317, "static_dielectric_constant": 23.155, "refractive_index": 2.254, "tauc_gap_ev": 4.226, "bulk_modulus_gpa": 115.37, "shear_modulus_gpa": 43.867, "electronic_dielectric_constant": 4.856, "hse06_gap_between_levels_at_gamma_ev": 3.994, "failures": [], "structure_from_the_learned_potential": {"cubic_cell_side_angstrom": 10.771, "positions_angstrom": {"O": [[10.732, 8.36, 2.869], [5.638, 2.52, 6.988], [9.306, 3.793, 7.562], [10.385, 2.946, 5.33], [4.212, 7.124, 8.562], [5.578, 9.983, 8.801], [5.022, 3.23, 3.215], [5.983, 1.018, 3.147], [10.725, 2.549, 2.941], [3.059, 2.226, 8.533], [3.123, 7.238, 0.576], [4.532, 8.49, 6.344], [0.617, 0.814, 6.005], [7.247, 8.761, 7.332], [7.068, 1.748, 9.013], [1.624, 3.297, 6.571], [8.905, 7.461, 4.302], [9.294, 1.447, 0.237], [9.07, 1.279, 7.026], [5.084, 8.552, 1.242], [3.767, 5.044, 1.572], [5.124, 9.285, 3.999], [7.421, 9.219, 2.362], [3.225, 6.473, 5.318], [5.955, 0.255, 5.863], [9.549, 9.529, 0.885], [9.075, 6.658, 1.716], [10.12, 10.489, 3.868], [7.358, 3.846, 4.882], [9.99, 9.44, 6.641], [1.185, 9.579, 0.749], [2.682, 4.709, 9.864], [6.307, 0.49, 0.644], [2.194, 4.24, 4.212], [3.077, 5.171, 7.26], [3.715, 2.343, 0.396], [1.363, 3.755, 1.0], [9.801, 4.474, 0.246], [3.621, 2.133, 5.429], [4.791, 4.451, 5.58], [6.312, 5.629, 2.323], [9.359, 5.059, 4.127], [3.042, 10.489, 7.388], [1.908, 0.626, 3.495], [0.072, 9.183, 9.198], [4.316, 6.93, 3.227], [0.347, 0.813, 8.579], [8.519, 3.364, 2.099], [6.282, 6.41, 10.696], [4.884, 4.359, 8.426], [3.25, 9.657, 9.927], [0.939, 1.47, 0.255], [8.001, 4.92, 9.51], [0.849, 6.24, 1.932], [9.12, 6.588, 7.213], [1.931, 9.133, 5.258], [0.481, 3.362, 9.053], [9.283, 7.133, 9.806], [0.808, 5.787, 7.553], [8.021, 9.711, 4.874], [3.94, 10.691, 1.702], [8.152, 1.505, 4.564], [6.371, 7.035, 5.417], [0.687, 6.417, 4.874], [2.082, 8.136, 7.947], [6.838, 5.237, 7.167], [0.961, 6.432, 10.085], [8.566, 10.176, 9.387], [6.414, 3.573, 0.246], [2.567, 8.749, 2.919]], "Ta": [[5.052, 6.591, 1.265], [3.818, 3.2, 7.091], [5.794, 10.147, 2.239], [10.425, 10.698, 10.436], [2.216, 2.828, 10.14], [3.977, 9.141, 8.255], [6.377, 9.27, 5.756], [3.035, 9.216, 0.943], [10.63, 2.415, 7.381], [3.557, 8.2, 4.506], [8.966, 3.118, 3.994], [10.31, 2.841, 1.079]], "Ti": [[10.351, 6.494, 3.436], [9.359, 0.22, 5.625], [8.966, 9.025, 3.303], [2.084, 5.516, 0.777], [6.924, 0.165, 9.642], [2.257, 6.391, 8.62], [1.671, 5.286, 5.884], [1.141, 9.819, 3.725]], "Zr": [[4.062, 4.932, 3.745], [10.471, 7.684, 0.622], [6.716, 3.688, 8.63], [5.401, 2.361, 1.385], [1.561, 2.251, 4.622], [1.084, 9.974, 7.426], [7.782, 5.191, 0.809], [9.04, 8.407, 8.196], [5.05, 6.105, 6.925], [8.023, 5.894, 5.628], [5.909, 2.225, 4.965], [9.946, 5.225, 8.923]]}}, "structure_relaxed_by_dft": {"cubic_cell_side_angstrom": 10.743, "positions_angstrom": {"O": [[10.699, 8.334, 2.845], [5.615, 2.513, 6.993], [9.267, 3.773, 7.527], [10.363, 2.921, 5.313], [4.215, 7.125, 8.568], [5.571, 9.975, 8.813], [5.021, 3.224, 3.214], [5.978, 1.018, 3.161], [10.698, 2.55, 2.932], [3.045, 2.212, 8.513], [3.124, 7.228, 0.576], [4.517, 8.454, 6.333], [0.624, 0.817, 5.996], [7.21, 8.704, 7.331], [7.087, 1.729, 8.986], [1.617, 3.293, 6.563], [8.87, 7.427, 4.274], [9.26, 1.43, 0.232], [9.049, 1.248, 7.006], [5.06, 8.559, 1.224], [3.746, 5.033, 1.568], [5.111, 9.278, 3.998], [7.381, 9.145, 2.344], [3.192, 6.471, 5.282], [5.964, 0.253, 5.865], [9.49, 9.498, 0.883], [9.05, 6.634, 1.717], [10.093, 10.456, 3.849], [7.35, 3.824, 4.894], [9.961, 9.408, 6.618], [1.16, 9.577, 0.782], [2.673, 4.697, 9.832], [6.324, 0.507, 0.666], [2.203, 4.245, 4.212], [3.078, 5.18, 7.221], [3.71, 2.348, 0.405], [1.352, 3.747, 0.99], [9.768, 4.469, 0.244], [3.616, 2.141, 5.415], [4.789, 4.452, 5.569], [6.263, 5.575, 2.32], [9.345, 5.032, 4.099], [3.042, 10.462, 7.349], [1.899, 0.626, 3.468], [0.095, 9.13, 9.192], [4.333, 6.94, 3.208], [0.341, 0.793, 8.557], [8.476, 3.335, 2.083], [6.307, 6.455, 10.686], [4.858, 4.36, 8.411], [3.187, 9.644, 9.889], [0.943, 1.458, 0.259], [7.971, 4.915, 9.476], [0.853, 6.219, 1.953], [9.115, 6.556, 7.19], [1.916, 9.124, 5.232], [0.467, 3.336, 9.039], [9.252, 7.105, 9.782], [0.815, 5.746, 7.559], [7.996, 9.663, 4.85], [3.935, 10.693, 1.693], [8.132, 1.483, 4.545], [6.353, 7.015, 5.391], [0.652, 6.422, 4.89], [2.078, 8.101, 7.901], [6.829, 5.236, 7.16], [0.973, 6.437, 10.08], [8.578, 10.153, 9.336], [6.385, 3.57, 0.209], [2.561, 8.722, 2.901]], "Ta": [[5.033, 6.593, 1.256], [3.791, 3.212, 7.083], [5.784, 10.129, 2.246], [10.413, 10.668, 10.407], [2.21, 2.809, 10.123], [3.982, 9.127, 8.247], [6.359, 9.229, 5.744], [3.026, 9.207, 0.946], [10.608, 2.4, 7.367], [3.541, 8.193, 4.502], [8.943, 3.101, 3.977], [10.274, 2.831, 1.072]], "Ti": [[10.31, 6.467, 3.402], [9.311, 0.212, 5.591], [8.933, 8.987, 3.27], [2.073, 5.505, 0.772], [6.942, 0.163, 9.644], [2.25, 6.376, 8.603], [1.654, 5.295, 5.845], [1.129, 9.797, 3.685]], "Zr": [[4.092, 4.946, 3.729], [10.441, 7.68, 0.613], [6.695, 3.668, 8.607], [5.405, 2.362, 1.389], [1.569, 2.249, 4.606], [1.092, 9.931, 7.389], [7.759, 5.175, 0.799], [9.015, 8.375, 8.175], [5.047, 6.102, 6.916], [8.011, 5.862, 5.616], [5.889, 2.217, 4.972], [9.911, 5.206, 8.893]]}}, "run_times": ["melt and quench on the learned potential PET-MAD-S 1.6 (with VASP's single points, to correct its pressure), 6 runs (102 atoms): 5,231 to 7,904 s each on 4 vCPUs (AMD EPYC).", "r²SCAN+rVV10 relaxation in VASP, 6 runs (102 atoms): 543 to 1,970 s each on 16 vCPUs (AMD EPYC).", "r²SCAN response to a field in VASP, 4 runs (102 atoms): 1,443 to 5,593 s each on 16 vCPUs (AMD EPYC, Intel Xeon).", "r²SCAN+rVV10 force constants in VASP, 4 runs (102 atoms): 660 to 1,249 s each on 16 vCPUs (AMD EPYC, Intel Xeon).", "r²SCAN+rVV10 elastic constants in VASP, 6 runs (102 atoms): 959 to 1,527 s each on 16 vCPUs (AMD EPYC, Intel Xeon).", "HSE06 levels in VASP, 4 runs (102 atoms): 299 to 388 s each on 16 vCPUs (AMD EPYC).", "r²SCAN optical spectrum in VASP, 4 runs (102 atoms): 785 to 1,965 s each on 16 vCPUs (AMD EPYC).", "r²SCAN response to a field in VASP (again, by damped steps, as the Born charges had missed their sum rule) (102 atoms): 1,850 s on 16 vCPUs (Intel Xeon)."]}